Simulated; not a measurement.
{"formula": "V2O5", "space_group": "Pnma", "property": "point defect", "of": {"defect": "V vacancy", "site": ["V", "4c", 0.374, 0.25, 0.0168]}, "method": {"name": "r²SCAN+rVV10 supercell at one k-point, searched from several starting structures in PBEsol, corrected for its size, and set against HSE06's band edges", "program": "VASP 6.6.1, with our DFT code for the band edges and the permittivity, our DFT code for the search for higher spins, and pydefect 0.10.1 for the correction", "known_error": "This sort of defect wasn't checked systematically, but donors' levels deeper than 0.1 eV were 0.4 eV from measured ones on average, and anion vacancies' 0.6 eV; formation energies were 0.5 eV off for Schottky and Frenkel pairs, nearly all in halides, and a like calculation of neutral oxygen vacancies was 0.8 eV off."}, "notes": ["The remaining notes are on the crystal's structure and ground state.", "In our tests on thirteen oxides of pentavalent V, the gap in r²SCAN was from 13% narrower than the measured one to 30% wider, and more often wider."], "caution": "Some of these results are doubtful; see the notes after them.", "structure": {"cell": {"a": 9.897, "b": 3.555, "c": 9.849}, "sites": [["V", "4c", 0.0703, 0.25, 0.1064], ["V", "4c", 0.374, 0.25, 0.0168], ["O", "4c", 0.0711, 0.25, 0.5372], ["O", "4c", 0.2441, 0.25, 0.1437], ["O", "4c", 0.2882, 0.25, 0.8826], ["O", "4c", 0.4359, 0.25, 0.544], ["O", "4c", 0.4955, 0.25, 0.2523]], "relaxed_in": "r²SCAN+rVV10", "starting_structure": "a calculated one from the Materials Project"}, "values": {"host_band_gap_eV": 3.56, "stable_charges": [3, 2, 0, -1, -2, -3], "further_charges_may_be_stable": true, "transition_levels": [{"charges": "+3/+2", "above_valence_band_eV": 0.52, "below_conduction_band_eV": 3.04}, {"charges": "+2/0", "above_valence_band_eV": 1.5, "below_conduction_band_eV": 2.06}, {"charges": "0/-1", "above_valence_band_eV": 1.81, "below_conduction_band_eV": 1.75}, {"charges": "-1/-2", "above_valence_band_eV": 2.54, "below_conduction_band_eV": 1.02}, {"charges": "-2/-3", "above_valence_band_eV": 3.38, "below_conduction_band_eV": 0.18}], "formation_energy_with_fermi_level_at_valence_band_top_eV": {"+3": 1.32, "+2": 1.85, "+1": 3.83, "0": 4.86, "-1": 6.66, "-2": 9.2, "-3": 12.59}, "formation_energy_with_fermi_level_in_mid_gap_eV": 4.86, "growth_for_these_energies": {"chemical_potentials_from_elements_at_0_K_eV": {"V": -6.62}, "in_equilibrium_with": ["solid V₃O₇ from the Materials Project"]}, "unpaired_electrons": {"+3": 0, "+2": 1, "0": 1, "-1": 0, "-2": 1, "-3": null}}, "ground_state": {"method": "r²SCAN+rVV10", "program": "our DFT code", "energy_above_hull_meV_per_atom": 26, "magnetic_order": "none"}, "notes_on_the_results": {"notes": ["Charges from +3 to −5 were calculated, in a supercell of 84 atoms whose images lie 9.8 Å apart. There, at one mean-value k-point, away from Γ, VASP relaxed 64 defect structures with PBEsol, and then, with r²SCAN+rVV10, the best at each charge that the defect held. A relaxation stops, often at its first step in the second functional, once it is predicted to gain under 4 meV more in the first or 8 meV in the second, and that gain is counted. One that runs out of steps may have up to 50 meV left. The size correction (after Kumagai and Oba) uses a static permittivity of 7 to 21 by axis. Of two sites it is on the one that is lowest in PBEsol at a charge of −5. Its other charges were started only there, and on another site its levels may differ.", "Aligned by the mean electrostatic potential, HSE06's valence-band top lies 0.63 eV below r²SCAN+rVV10's, and its conduction-band bottom 0.64 eV above r²SCAN+rVV10's, whose gap is 2.30 eV with the supercell's settings. Unless it is said below, a deep level stays put while those edges move, so its depth changes by that edge's shift.", "The level (+2/0) takes more than one electron at once (negative U), and there the charge +1 lies 0.48 eV higher.", "At a charge of −3, one O atom nearby moves 1.2 Å, and then has 1 O at 1.42 Å. At a charge of −2, with one unpaired electron and 95% of the atoms' spin on two O, one O atom nearby moves 1.1 Å, and then has 1 O at 1.34 Å. At a charge of −1, one O atom nearby moves 1.4 Å, and then has 2 O at 1.44 Å. At a charge of 0, with one unpaired electron and 72% of the atoms' spin on two O, one O atom nearby moves 1.6 Å, into the empty site, and then has 2 O at 1.36 Å. At a charge of +2, with one unpaired electron and 78% of the atoms' spin on two O, one O atom nearby moves 3.0 Å towards the site, and then has 2 V at 1.68 to 1.99 Å, while 2 other O atoms move 1.5 to 2.7 Å, and 4 atoms have between them formed 3 O–O bonds of 1.28 to 1.52 Å.", "By these energies the crystal can't form from O₂ at 1000 K and 1 bar (−1.10 eV for O), so the growth that needs the least of that gas is taken, whether or not it is the best.", "Where a closed shell's last filled and first empty orbitals lay close in energy and were at least partly localised, our DFT code relaxed it in r²SCAN+rVV10 both without spin and as a triplet. For the charge of −3, where they lay 0.06 eV apart, the triplet puts an electron into the conduction band, and so isn't counted as a state of the defect; its total energy is 0.17 eV lower than the closed shell's. With the true, wider gap the defect might hold such a triplet, so the spin at −3 is unsure in r²SCAN+rVV10. No state with opposed spins and no net moment was sought.", "At a charge of −3 or above, the vacancy's holes can bond the anions around it in many ways. So further starting structures brought those anions together, or moved one towards the empty site. The most promising new structures, if any, were also relaxed in r²SCAN+rVV10, and count where it finds them clearly lower. A still lower one isn't ruled out. That near the conduction-band bottom, and at so high a charge, (−2/−3) may not lie in the gap at all, given the error of the correction for the cell's size. Not every starting structure settled in the search for a distortion that traps a hole at a charge of −3, so a lower state at a charge of −2 may have been missed.", "A separate search, for the crystal's doping limits, found this defect lower, with a formation energy at the valence-band top of 19.52 eV at a charge of −5, though perhaps on another site. So a stable charge or a level may be missing or wrong here.", "The level (+3/+2) lies inside r²SCAN's own valence band, and would leave the gap if it moved with that edge to HSE06's. The level (−2/−3) lies inside r²SCAN's own conduction band, and would leave the gap if it moved with that edge to HSE06's. By this method, the last hole at a charge of +3 is bound hardly more deeply, if at all, than one that traps itself in the perfect crystal, which gains 0.51 eV with its self-interaction avoided. So it may belong or pass to the host, and that charge may not be stable. By this method, the last electron at a charge of −3 is bound hardly more deeply, if at all, than one that traps itself in the perfect crystal, which gains 0.22 eV with its self-interaction avoided. So it may belong or pass to the host, and that charge may not be stable. Its structure at a charge of +3 isn't described here, and may differ by bonds that are broken or made. Only the nearest neighbours are listed, so longer bonds may be left out. In such a compound of V, HSE06's gap may be too wide as well as too narrow, and the levels' depths err with it. The edges' error also passes into the formation energies of charged states, and of those with a shallow or localised carrier.", "At some charges this defect may be lower with a carrier that traps itself beside it, since such a trap wasn't sought at every charge. So the values that this is likeliest to change aren't given, and the others are for the structures that were found.", "The remaining notes are on the crystal's structure and ground state.", "The crystal lies 26 meV per atom above another structure of this formula, one from our own calculations in space group P4/n.", "Another structure of this formula, a measured one (COD 2020756) in space group Pmmn, lies 13 meV per atom below the crystal."]}, "run_times": {"this_property": ["Our DFT code, r²SCAN single point (28 atoms, 32 k-points): 16 s on 4 vCPUs (AMD EPYC).", "Our DFT code, r²SCAN single point (28 atoms, 108 k-points): 9 s on 16 vCPUs (AMD EPYC).", "Our DFT code, r²SCAN single point with band energies, 3 runs (28 atoms, 32 k-points): from 8 s (bands at 30 k-points) to 13 s (bands at 67 k-points) on 16 vCPUs (AMD EPYC), summing to 29 s.", "Our DFT code, r²SCAN single point with band energies (28 atoms, 72 k-points, bands at 4 k-points): 19 s on 4 vCPUs (AMD EPYC).", "Our DFT code, HSE06 single point with band energies (28 atoms, 32 k-points, bands at 2 k-points): 3.0 min on 16 vCPUs (AMD EPYC).", "Our DFT code, r²SCAN DFPT Γ-point phonons, permittivity and Born charges with their ground state (28 atoms, 40 k-points, further k-points of its own for the field's response): 83 s on 16 vCPUs (AMD EPYC).", "pydefect, finite-size charge corrections, 74 runs: 2 to 4 s each on 4 vCPUs, summing to 3.2 min.", "Our DFT code, r²SCAN+rVV10 relaxation of a supercell's atoms, to compare its spins, 2 runs (83 atoms, 1 k-point): 4.8 min (5 steps) and 14 min (spin-polarised, 6 steps) on 4 vCPUs (Intel Xeon).", "Its runs, timed or not, include those on the perfect crystal, and any on an element, but not those behind its hull of competing phases."]}}